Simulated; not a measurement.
{"formula": "LaH2", "space_group": "Fm-3m", "property": "relaxed structure and formation energy", "method": {"name": "r²SCAN", "program": "dft", "known_error": "On compounds other than oxides and halides in our tests, it missed measured formation enthalpies by 0.06 eV per atom and volumes by 1.6% on average. Its competing phases and elements may have used one too. Put on one zero, their energies agreed within 0.13 meV per atom in nine of ten, but about one magnetic run in fifty ended in another state."}, "notes": ["A learned potential took the relaxation's first steps, and DFT finished it. No distortion of lower symmetry was looked for, except any that an order of spins or orbitals brings, so the crystal may be unstable against one.", "The hull is built from a list of measured and predicted phases of these elements, in the same method. Most of those were relaxed by a learned potential and then loosely by DFT, which in a few left the potential's cell as it was.", "The states at the Fermi level are averaged over about 0.1 eV.", "The formation energy leaves out zero-point energy, which matters with so much hydrogen.", "The formation energy is relative to double hcp La and H₂ molecules.", "Our list of phases has no other structure of this formula, so none was compared."], "structure": {"cell": {"a": 5.666}, "sites": [["La", "4a", 0, 0, 0], ["H", "8c", 0.25, 0.25, 0.25]], "relaxed_in": "r²SCAN", "before_relaxation": {"source": "a measured one from the Crystallography Open Database", "space_group": "Fm-3m", "cell": {"a": 5.658}, "sites": [["La", "4a", 0, 0, 0], ["H", "8c", 0.25, 0.25, 0.25]]}}, "values": {"formation_energy_eV_per_atom": -0.737, "energy_above_hull_meV_per_atom": 0, "cohesive_energy_eV_per_atom": 3.6, "band_gap_eV": 0.0, "states_at_fermi_level_per_eV_per_atom": 0.3, "unenhanced_sommerfeld_coefficient_mJ_per_K2_per_mol_of_atoms": 0.72, "density_g_per_cm3": 5.15, "volume_Å3_per_atom": 15.16, "magnetic_order": "none", "dimensions_of_bonding": 3, "is_polar": false, "nearest_neighbours_Å": {"La–H": 2.45}, "neighbours": {"La": "8 H at 2.45 Å and 12 La at 4.01 Å [LaH₈ cube]", "H": "4 La at 2.45 Å"}, "lowest_mixture_of_other_formulas": [{"formula": "La10H21", "space_group": "P-1", "share_of_atoms": 0.984, "formation_energy_eV_per_atom": -0.732, "structure_is_by_analogy": true}, {"formula": "La", "share_of_atoms": 0.016}], "energy_above_that_mixture_meV_per_atom": -17}, "measured": ["Measured at an unlisted temperature: a = 5.658 Å (Zeitschrift für Physikalische Chemie (Frankfurt Am Main) 114, 45, 1979; COD 1538926). The relaxed volume is 0.4% larger.", "The measured enthalpy of formation is about −0.719 eV per atom, taken here to be of the form with space group Fm-3m (quoted by Yartys et al., arXiv:2005.03410, 2020).", "The measured bulk modulus is 66.7 GPa, at room temperature, by high-pressure x-ray diffraction (Machida et al., Solid State Communications, 2011).", "The measured Debye temperature is 348 K, from the heat capacity (Kai et al., Physical Review B, 1989).", "The measured resistivity is 30 μΩ cm, at room temperature (quoted by Uramoto et al., RSC Applied Interfaces, 2025).", "The measured Sommerfeld coefficient is 2.43 mJ/K² per mole of formula units, down to 1.2 K, from the heat capacity (Kai et al., Physical Review B, 1989).", "A measured enthalpy of formation is usually for about 298 K, and from the elements in their standard states. It includes zero-point motion and the heat that the compound and its elements take up from 0 K, which a calculated formation energy leaves out.", "Measured: Sommerfeld coefficient 0.81 mJ/(K² mol of atoms) (down to 1.2 K, from the heat capacity).", "Measured: density 5.14 g/cm³ (fcc).", "Measured: formation enthalpy -49.6 kcal/mol (dissociation pressure).", "Measured: formation enthalpy -48.3 kcal/mol (298 K).", "Measured: formation enthalpy -208 kJ/mol (roughly).", "Measured: volume 15.17 Å³/atom (diffraction).", "Measured: volume 15.00 Å³/atom (diffraction).", "Measured: volume 15.09 Å³/atom (diffraction)."], "notes_on_the_results": {"notes": ["The relaxed crystal is itself among the listed phases, one from the Materials Project, and the Materials Project or the COD lists a sample in its space group.", "No lower state came from starting with parallel spins."]}, "run_times": {"relaxation_and_ground_state": ["r²SCAN single point, 4 runs (3 atoms): from 4 s (9×9×9 k-mesh, light settings) to 5 s (9×9×9 k-mesh, spin-polarised, light settings) on 4 vCPUs (AMD EPYC), summing to 19 s.", "r²SCAN relaxation, 2 runs (3 atoms): 3 s (9×9×9 k-mesh, 4 steps) and 10 s (17×17×17 k-mesh, 5 steps) on 4 vCPUs (AMD EPYC).", "r²SCAN single point with band energies (3 atoms, 1,024 k-points, bands at 145 k-points): 3 s on 4 vCPUs (AMD EPYC).", "Together these used 2.3 vCPU-minutes."]}}